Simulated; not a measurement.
{"formula": "Zr6CoSb2", "space_group": "P-62m", "property": "orbital make-up of the electronic states", "method": {"name": "r²SCAN, with Löwdin's projections of the states", "program": "our DFT code", "known_error": "In our tests on 61 crystals, our DFT code and VASP agreed within 0.05 eV on a centre and 1 point on a share nine times in ten, but another choice of orbitals often changes a share by 10 to 60% of itself, and typically moves a centre by 0.1 eV, or by 0.3 for an early metal's d and 0.7 for a metal's p."}, "notes": ["Our DFT code projects the states on free atoms' orbitals, made orthogonal by Löwdin's method, and our own script averages over energy, so counts and shares are approximate.", "A shell's centre is the mean energy of the middle 80% of its filled states, over all its element's atoms, and its marks are the means around their 10% and 90% points. Its count includes its share of the bonds, so a formally empty shell has one too.", "Energies are from the Fermi level, and states are counted down to −12 eV, or −17 for Zr 4d, Sb 5s and Sb 5p. A shell may have gaps between its marks, so its centre is a mean and needn't be a level. Weight in a distant band can pull a mark far out, and the centre too.", "Densities of states are of both spins, and are converged to about 5%, except beside narrow peaks and in dips. Those at the Fermi level are averaged over about 0.1 eV, so beside a steep edge they take in its tail.", "The rest of the states lies in shells that aren't named, such as most elements' outer s, or in no orbital, as between the atoms. Most metals' empty p shells aren't projected on, so their neighbours' counts and shares take in part of that weight.", "These states are calculated without spin–orbit coupling, which would split Sb 5p."], "values": {"filled_shells": {"Zr 4d": {"electrons_per_atom": 3.1, "centre_eV": -1.66, "lower_mark_eV": -4.2, "upper_mark_eV": -0.3}, "Co 3d": {"electrons_per_atom": 7.8, "centre_eV": -1.89, "lower_mark_eV": -2.5, "upper_mark_eV": -0.6}, "Sb 5s": {"electrons_per_atom": 1.5, "centre_eV": -10.2, "lower_mark_eV": -10.9, "upper_mark_eV": -7.9}, "Sb 5p": {"electrons_per_atom": 3.6, "centre_eV": -3.58, "lower_mark_eV": -5.0, "upper_mark_eV": -1.5}}, "states_at_the_fermi_level_per_eV_per_atom": 0.66, "mean_states_per_eV_per_atom_in_ranges_from_the_fermi_level": {"−1.5 to 0 eV": 1.05, "−0.3 to 0 eV": 0.9, "0 to 0.3 eV": 0.65, "0 to 1.5 eV": 0.71}, "shares_at_the_fermi_level_percent": {"Zr 4d": 76, "Co 3d": 11, "Sb 5p": 2, "the rest": 11}, "states_at_the_fermi_level_per_eV_per_atom_of_its_element": {"Zr 4d": 0.75, "Co 3d": 0.68, "Sb 5s": 0.005, "Sb 5p": 0.056}}, "structure": {"cell": {"a": 7.805, "c": 3.623}, "sites": [["Zr", "3f", 0.4025, 0, 0], ["Zr", "3g", 0.7609, 0, 0.5], ["Co", "1a", 0, 0, 0], ["Sb", "2d", "1/3", "2/3", 0.5]], "relaxed_in": "r²SCAN", "starting_structure": "a calculated one from the Materials Project"}, "ground_state": {"method": "r²SCAN", "program": "our DFT code", "energy_above_hull_meV_per_atom": 0, "magnetic_order": "none"}, "notes_on_the_results": {"notes": ["Within 1.5 eV of the Fermi level the density of states, per eV and atom and averaged over about 0.1 eV, is highest (1.35) at −0.40 eV. It stays above half of that from −1.68 to −0.03 eV, which reaches beyond those 1.5 eV. Within 1.5 eV of the Fermi level it is lowest (0.53) at +0.50 eV."]}, "run_times": {"this_property": ["Our DFT code, r²SCAN single point with density of states (9 atoms, 360 k-points, 1,800-point k-mesh for the density of states): 31 s on 16 vCPUs (AMD EPYC)."]}}